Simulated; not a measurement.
{"series": "Ions by the loss of Ph from AlPhX2, in the gas", "what_changes": "the ligand X", "about": "These values are gathered from the members' own records, and the series may have further members that aren't given here. A pair of members is compared in the methods that have both. The methods disagree on it if two put it in opposite orders, each by more than any stated margin, and it's otherwise too close to tell if one is within that margin. Signs are counted likewise. A percentage is null where the mean size is within the margin. Agreement between methods doesn't show that they're right.", "quantities": [{"quantity": "the threshold at 0 K of dissociative attachment, with the electron on what is lost, in eV", "methods_and_checks": ["A threshold is the least energy that an electron has to bring for the parts at rest, with no barrier or resonance calculated, and a negative one means that the step gives out energy. Single points in PySCF, in a triple-zeta basis with diffuse functions (quadruple zeta for CCSD(T)), on ωB97X-D3(BJ) structures, with a shared spin–orbit shift and, unless the value is vertical, zero-point energy. A member may never have been made. Each ion has the lowest form that any start reached. Other isomers weren't searched for, and may lie lower. Thresholds of attachment aren't checked against measurements."], "members": [{"member": "e⁻ + AlH2Ph → AlH2 + Ph⁻ (X = H)", "ωB97M-V": 2.93, "PBE0-D3(BJ)": 2.88, "r²SCAN-D4": 2.81, "B2GP-PLYP-D3(BJ)": 2.95, "CCSD(T)": 2.9}, {"member": "e⁻ + AlMe2Ph → AlMe2 + Ph⁻ (X = Me)", "ωB97M-V": 3.0, "PBE0-D3(BJ)": 2.93, "r²SCAN-D4": 2.86, "B2GP-PLYP-D3(BJ)": 3.0, "CCSD(T)": 2.97}, {"member": "e⁻ + AlPhCl2 → AlCl2 + Ph⁻ (X = Cl)", "ωB97M-V": 2.99, "PBE0-D3(BJ)": 2.95, "r²SCAN-D4": 2.86, "B2GP-PLYP-D3(BJ)": 3.01, "CCSD(T)": 2.97}], "agreement": {"margin": 0.05, "all methods": {"on_each_member's_sign": {"agree": 3, "disagree": 0}, "on_each_pair's_order": {"agree": 0, "disagree": 0, "too_close_to_tell": 3}}, "PBE0-D3(BJ) against ωB97M-V": {"on_each_member's_sign": {"agree": 3, "disagree": 0}, "on_each_pair's_order": {"agree": 1, "disagree": 0, "too_close_to_tell": 2}, "mean_difference": -0.0533, "mean_absolute_difference_as_percent_of_the_mean_size": 1.8, "mean_absolute_difference_in_changes_between_members_as_percent_of_their_mean_size": null}, "r²SCAN-D4 against ωB97M-V": {"on_each_member's_sign": {"agree": 3, "disagree": 0}, "on_each_pair's_order": {"agree": 0, "disagree": 0, "too_close_to_tell": 3}, "mean_difference": -0.13, "mean_absolute_difference_as_percent_of_the_mean_size": 4.4, "mean_absolute_difference_in_changes_between_members_as_percent_of_their_mean_size": null}, "B2GP-PLYP-D3(BJ) against ωB97M-V": {"on_each_member's_sign": {"agree": 3, "disagree": 0}, "on_each_pair's_order": {"agree": 1, "disagree": 0, "too_close_to_tell": 2}, "mean_difference": 0.0133, "mean_absolute_difference_as_percent_of_the_mean_size": 0.4, "mean_absolute_difference_in_changes_between_members_as_percent_of_their_mean_size": null}, "CCSD(T) against ωB97M-V": {"on_each_member's_sign": {"agree": 3, "disagree": 0}, "on_each_pair's_order": {"agree": 2, "disagree": 0, "too_close_to_tell": 1}, "mean_difference": -0.0267, "mean_absolute_difference_as_percent_of_the_mean_size": 0.9, "mean_absolute_difference_in_changes_between_members_as_percent_of_their_mean_size": null}}}, {"quantity": "the threshold at 0 K of dissociative ionisation, in eV", "methods_and_checks": ["A threshold is the least energy that an electron has to bring for the parts at rest, with no barrier or resonance calculated, and a negative one means that the step gives out energy. Single points in PySCF, in a triple-zeta basis with diffuse functions (quadruple zeta for CCSD(T)), on ωB97X-D3(BJ) structures, with a shared spin–orbit shift and, unless the value is vertical, zero-point energy. A member may never have been made. Each ion has the lowest form that any start reached. Other isomers weren't searched for, and may lie lower. The check that follows covers only the members that are marked as within it. On 16 measured thresholds of dissociative ionisation (of halomethanes, three hydrides and three carbonyls), ωB97M-V is off by a mean of 0.25 eV (2.1%), which passes the limit of 3% that was set beforehand, as do its trends."], "members": [{"member": "e⁻ + AlH2Ph → AlH2⁺ + Ph + 2 e⁻ (X = H)", "ωB97M-V": 11.02, "PBE0-D3(BJ)": 11.01, "r²SCAN-D4": 10.94, "B2GP-PLYP-D3(BJ)": 11.07, "CCSD(T)": 11.11}, {"member": "e⁻ + AlMe2Ph → AlMe2⁺ + Ph + 2 e⁻ (X = Me)", "ωB97M-V": 10.12, "PBE0-D3(BJ)": 10.04, "r²SCAN-D4": 9.97, "B2GP-PLYP-D3(BJ)": 10.16, "CCSD(T)": 10.25}, {"member": "e⁻ + AlPhCl2 → AlCl2⁺ + Ph + 2 e⁻ (X = Cl)", "ωB97M-V": 11.85, "PBE0-D3(BJ)": 11.8, "r²SCAN-D4": 11.67, "B2GP-PLYP-D3(BJ)": 11.89, "CCSD(T)": 11.91}], "agreement": {"margin": 0.05, "all methods": {"on_each_member's_sign": {"agree": 3, "disagree": 0}, "on_each_pair's_order": {"agree": 3, "disagree": 0}}, "PBE0-D3(BJ) against ωB97M-V": {"on_each_member's_sign": {"agree": 3, "disagree": 0}, "on_each_pair's_order": {"agree": 3, "disagree": 0}, "mean_difference": -0.0467, "mean_absolute_difference_as_percent_of_the_mean_size": 0.4, "mean_absolute_difference_in_changes_between_members_as_percent_of_their_mean_size": 4.0}, "r²SCAN-D4 against ωB97M-V": {"on_each_member's_sign": {"agree": 3, "disagree": 0}, "on_each_pair's_order": {"agree": 3, "disagree": 0}, "mean_difference": -0.137, "mean_absolute_difference_as_percent_of_the_mean_size": 1.2, "mean_absolute_difference_in_changes_between_members_as_percent_of_their_mean_size": 5.8}, "B2GP-PLYP-D3(BJ) against ωB97M-V": {"on_each_member's_sign": {"agree": 3, "disagree": 0}, "on_each_pair's_order": {"agree": 3, "disagree": 0}, "mean_difference": 0.0433, "mean_absolute_difference_as_percent_of_the_mean_size": 0.4, "mean_absolute_difference_in_changes_between_members_as_percent_of_their_mean_size": 0.6}, "CCSD(T) against ωB97M-V": {"on_each_member's_sign": {"agree": 3, "disagree": 0}, "on_each_pair's_order": {"agree": 3, "disagree": 0}, "mean_difference": 0.0933, "mean_absolute_difference_as_percent_of_the_mean_size": 0.8, "mean_absolute_difference_in_changes_between_members_as_percent_of_their_mean_size": 4.0}}}, {"quantity": "the threshold at 0 K of dissociative attachment, with the electron on what remains, in eV", "methods_and_checks": ["A threshold is the least energy that an electron has to bring for the parts at rest, with no barrier or resonance calculated, and a negative one means that the step gives out energy. Single points in PySCF, in a triple-zeta basis with diffuse functions (quadruple zeta for CCSD(T)), on ωB97X-D3(BJ) structures, with a shared spin–orbit shift and, unless the value is vertical, zero-point energy. A member may never have been made. Each ion has the lowest form that any start reached. Other isomers weren't searched for, and may lie lower. Thresholds of attachment aren't checked against measurements."], "members": [{"member": "e⁻ + AlH2Ph → AlH2⁻ + Ph (X = H)", "ωB97M-V": 2.95, "PBE0-D3(BJ)": 2.8, "r²SCAN-D4": 2.73, "B2GP-PLYP-D3(BJ)": 3.09, "CCSD(T)": 2.9}, {"member": "e⁻ + AlMe2Ph → AlMe2⁻ + Ph (X = Me)", "ωB97M-V": 3.2, "PBE0-D3(BJ)": 3.07, "r²SCAN-D4": 2.99, "B2GP-PLYP-D3(BJ)": 3.25, "CCSD(T)": 3.1}, {"member": "e⁻ + AlPhCl2 → AlCl2⁻ + Ph (X = Cl)", "ωB97M-V": 1.69, "PBE0-D3(BJ)": 1.64, "r²SCAN-D4": 1.63, "B2GP-PLYP-D3(BJ)": 1.83, "CCSD(T)": 1.74}], "agreement": {"margin": 0.05, "all methods": {"on_each_member's_sign": {"agree": 3, "disagree": 0}, "on_each_pair's_order": {"agree": 3, "disagree": 0}}, "PBE0-D3(BJ) against ωB97M-V": {"on_each_member's_sign": {"agree": 3, "disagree": 0}, "on_each_pair's_order": {"agree": 3, "disagree": 0}, "mean_difference": -0.11, "mean_absolute_difference_as_percent_of_the_mean_size": 4.2, "mean_absolute_difference_in_changes_between_members_as_percent_of_their_mean_size": 6.6}, "r²SCAN-D4 against ωB97M-V": {"on_each_member's_sign": {"agree": 3, "disagree": 0}, "on_each_pair's_order": {"agree": 3, "disagree": 0}, "mean_difference": -0.163, "mean_absolute_difference_as_percent_of_the_mean_size": 6.3, "mean_absolute_difference_in_changes_between_members_as_percent_of_their_mean_size": 10.6}, "B2GP-PLYP-D3(BJ) against ωB97M-V": {"on_each_member's_sign": {"agree": 3, "disagree": 0}, "on_each_pair's_order": {"agree": 3, "disagree": 0}, "mean_difference": 0.11, "mean_absolute_difference_as_percent_of_the_mean_size": 4.2, "mean_absolute_difference_in_changes_between_members_as_percent_of_their_mean_size": 6.0}, "CCSD(T) against ωB97M-V": {"on_each_member's_sign": {"agree": 3, "disagree": 0}, "on_each_pair's_order": {"agree": 3, "disagree": 0}, "mean_difference": -0.0333, "mean_absolute_difference_as_percent_of_the_mean_size": 2.6, "mean_absolute_difference_in_changes_between_members_as_percent_of_their_mean_size": 9.9}}}]}